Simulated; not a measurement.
{"property": "XPS core-level shifts at a defect", "host": "zinc-blende InP", "formula": "InP", "space_group": "F-43m", "defect": "N on a site of P next to a vacancy of P", "symbol": "N_P–v_P(+3)", "charge": 3, "series": ["Core-level shifts of N in zinc-blende InP", "Core-level shifts of the host's atoms around a guest on a site of P next to a vacancy of P in zinc-blende InP"], "method": "Every value is calculated by DFT, and not measured, in the plane-wave PAW program VASP 6.6.1. The cell has 216 sites, on a lattice from r²SCAN in our DFT code, with one mean-value k-point, a cutoff of 410 eV and the PAW files In, N and P_GW. The In that gets a hole has In_d instead, whose d shell is in the valence, both with the hole and without, but not in the relaxation or the table of atoms. The start is the lowest state of this charge in an earlier search of many sites, shapes and spins, in r²SCAN and HSE06. Its relaxation is in the meta-GGA r²SCAN, as a closed shell. That state's bonds, charges and core levels are used to choose at most three atoms, within 5.5 Å of the defect. On that structure, r²SCAN, the screened hybrid HSE06 and the GGA PBEsol give each one's binding energy as the difference of two total energies (ΔSCF), without and with a whole core hole. Its electron leaves the cell, the valence electrons relax, and the atoms and the other core electrons are held. The hole has no spin, and there is no spin–orbit coupling. Such an energy holds a constant of the PAW file, so only its shift is given, from a reference in the same supercell. Our own code aligns each cell with the perfect one by its far atoms' core levels, and takes out the potential of a charged defect's images, as Kumagai and Oba's point charges (Phys. Rev. B 89, 195205) in the crystal's calculated static permittivity. Bader charges are from critic2, with the smooth valence density summed in the whole density's basins, so they can differ from all-electron ones. The warm-ups start from neutral atoms' density, which in a charged cell draws a harmless warning from VASP's mixer (BRMIX).", "definitions": "A positive shift is to a higher binding energy. It's that between two peaks of one sample, with one Fermi level, in the limit of few defects. A defect that moves the Fermi level also moves all the peaks together, which isn't counted. A charged defect's own potential is counted, with no screening by free carriers or by a nearby defect of the other sign. The initial-state part is from the Kohn–Sham core level in the ground state, and the screening part is the rest, which is negative where the electrons screen the hole better than at the reference. The final state is the one that an SCF with a closed shell reached, and there are no satellites, widths or intensities. Few atoms lie beside a dilute defect, so a shift doesn't show that its peak could be seen. A small v is a vacancy.", "lab_check": "This method missed its lab check, whose mark was a mean miss of 25%. On 36 shifts of a host's atom with one or two known bonds changed, r²SCAN's mean miss was 0.63 eV, or 56% of the measured shifts' mean size (59% in HSE06 and 52% in PBEsol). Of the 34 that were measured at 0.3 eV or more, it gave 33 the right sign and 1 almost no shift, but it gave the smaller shift of Si–H in silicon the wrong sign. All are lines of O, C, Si, Ge or As, so no metal's line was checked, and none was measured at a lone defect in a bulk crystal. They are of the same bond at a surface, at an interface or in a film, where its strain, screening and charge differ. Our shift was too large in 13 of the 14 where our defect was charged (mostly O–H), and too small in 15 of the 22 where it was neutral. On 6 shifts between two forms of a guest, mostly in heavily doped or implanted samples, r²SCAN's mean miss was 2.55 eV (89%), with every sign right. Most of that miss is from two shifts in SiO₂ between forms of opposite charge, which it made about 2.5 times too large.", "known_error": "In our tests in r²SCAN, a cell about twice as large moved 35 shifts at 16 charged defects by a mean 0.02 eV (1.5% of their mean size) and at most 0.08, and 12 shifts at 6 neutral ones by a mean 0.04 eV (6%) and at most 0.15, at a deep defect in silicon. A cutoff of 600 eV with harder PAW files for the light elements moved 20 shifts by a mean 0.01 eV (0.7%). Like atoms' core levels in the perfect cells differ by up to 0.04 eV, and mostly by under 0.01, so a shift of under 0.1 eV means little. Searching 61 defects again, with three times the random moves, found a lower state at 7 of their 183 stable charges (4%).", "notes": ["With one k-point, atoms that should be alike beside a deep defect in silicon can differ in their places and shifts, and the most shifted of them is the one given. This host's narrow gap probably gives it the same error.", "In our tests on a few gas molecules, the frozen core of this PAW file for P made P 2p shifts about 8% larger than all-electron ΔSCF's in PySCF."], "lines": [{"line": "N 1s", "atom": "N1", "which": "the defect's own N", "neighbours_in_r²SCAN": "4 In at 2.16 to 2.29 Å", "Bader_charge_in_r²SCAN_e": -1.25, "against": "the line of N_P(0) in the same crystal", "shift_eV": {"r²SCAN": 0.78, "HSE06": 0.81, "PBEsol": 0.73}, "agreement_between_methods": "The three methods agree on the sign. They span 0.08 eV, or 10% of their mean size.", "parts_in_r²SCAN_eV": {"initial_state": 0.79, "screening": -0.01}, "alignment_and_images_included_in_r²SCAN_eV": 0.48, "reference_sites_in_r²SCAN": [{"neighbours": "4 In at 2.25 Å", "Bader_charge_e": -1.27}]}, {"line": "In 3d", "atom": "In2", "which": "the In whose bonds the defect changes most, or one of several such, which is on or near a site of its own, 2.2 Å from the nearest part of the defect", "neighbours_in_r²SCAN": "1 N at 2.16 Å, 2 P at 2.53 Å and 1 In at 3.40 Å", "Bader_charge_in_r²SCAN_e": 0.93, "against": "the line of In in the perfect crystal", "note": "With the hole the lowest empty level lies only 0.18 eV in PBEsol above the highest filled one, at this k-point. So some charge may have fallen towards that hole, or another final state may lie close by, and this shift is less sure.", "shift_eV": {"r²SCAN": 1.38, "HSE06": 1.48, "PBEsol": 1.28}, "agreement_between_methods": "The three methods agree on the sign. They span 0.20 eV, or 14% of their mean size.", "parts_in_r²SCAN_eV": {"initial_state": 1.31, "screening": 0.07}, "alignment_and_images_included_in_r²SCAN_eV": 0.45, "reference_sites_in_r²SCAN": [{"neighbours": "4 P at 2.56 Å", "Bader_charge_e": 0.82}]}, {"line": "P 2p", "atom": "P18", "which": "of the P at and around the defect, the one with the largest initial-state shift, which is on or near a site of its own, 4.1 Å from the nearest part of the defect", "neighbours_in_r²SCAN": "4 In at 2.53 to 2.61 Å", "Bader_charge_in_r²SCAN_e": -0.81, "against": "the line of P in the perfect crystal", "shift_eV": {"r²SCAN": 0.81, "HSE06": 0.84, "PBEsol": 0.76}, "agreement_between_methods": "The three methods agree on the sign. They span 0.08 eV, or 10% of their mean size.", "parts_in_r²SCAN_eV": {"initial_state": 0.86, "screening": -0.05}, "alignment_and_images_included_in_r²SCAN_eV": 0.44, "reference_sites_in_r²SCAN": [{"neighbours": "4 In at 2.56 Å", "Bader_charge_e": -0.82}]}], "structure_in_r²SCAN": {"shape": "One N lies on a 4-fold site of P, with 4 In at 2.16 to 2.29 Å. A 4-fold site of P is empty, 4.31 Å from the N. Of the host's other atoms, these have drawn together: In–In from 4.18 to 3.40 Å.", "largest_force_eV_per_Å": 0.02, "triplet_above_the_closed_shell_at_this_structure_and_k_point_eV": 1.1, "references": {"N_P(0)": "One N lies on a 4-fold site of P, with 4 In at 2.25 Å."}, "primitive_cell_Å": ["2.9534 -2.9534 0.0000", "-2.9534 0.0000 -2.9533", "2.9534 2.9534 0.0000"], "supercell_matrix": [[-3, -6, -3], [-3, 0, 3], [-3, 0, -3]], "nearest_image_Å": 17.7}, "run_times": ["r²SCAN relaxation in VASP, with core levels and a triplet's single point, 2 runs (215 to 216 atoms): 1,456 to 1,974 s each on 16 vCPUs (AMD EPYC, Intel Xeon).", "r²SCAN relaxation of the perfect cell in VASP, with core levels (216 atoms): 463 s on 16 vCPUs (Intel Xeon).", "r²SCAN single point in VASP, and its Bader charges in critic2, 3 runs (215 to 216 atoms): 436 to 864 s each on 16 vCPUs (AMD EPYC, Intel Xeon).", "r²SCAN single points without a core hole and with each, in VASP, from a semilocal warm-up, 5 runs (215 to 216 atoms): 1,508 to 2,180 s each on 16 vCPUs (AMD EPYC, Intel Xeon).", "HSE06 single point without a core hole, in VASP, from a semilocal warm-up, 5 runs (215 to 216 atoms): 1,694 to 3,839 s each on 16 vCPUs (AMD EPYC, Intel Xeon).", "HSE06 single point with a core hole, in VASP, from a semilocal warm-up, 6 runs (215 to 216 atoms): 1,981 to 3,598 s each on 16 vCPUs (AMD EPYC, Intel Xeon).", "PBEsol single points without a core hole and with each, in VASP, from a semilocal warm-up, 5 runs (215 to 216 atoms): 555 to 1,489 s each on 16 vCPUs (AMD EPYC, Intel Xeon).", "PBEsol single point without a core hole, in VASP, from a semilocal warm-up (216 atoms): 196 s on 16 vCPUs (Intel Xeon)."]}